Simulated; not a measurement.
{"formula": "Ni2TiGa", "space_group": "Fm-3m", "property": "relaxed structure and ground state", "method": {"name": "rVV10", "program": "VASP 6.6.1", "in_general": "The crystal is relaxed with density functional theory in VASP, a plane-wave PAW code, using rVV10, a nonlocal van der Waals functional, with spin. DFT starts from a learned potential's guess (PET-MAD or PET-OMat) where that lies near the starting structure, and from the starting structure too where the guess goes far. A few collinear magnetic orders are tried wherever a moment survives, and the relaxation keeps the starting symmetry unless such an order lowers it. All this is at 0 K, for perfectly ordered crystals, without zero-point energy, spin–orbit coupling or a Hubbard U. VASP gives the energies, forces and stresses, and our own optimiser moves the atoms and the cell, with the stress corrected for the finite cutoff."}, "values": {"volume_Å3_per_atom": 12.95, "density_g_per_cm3": 7.53, "formation_energy_eV_per_atom": -0.506, "band_gap_eV": 0.0, "magnetic_order": "none"}, "structure": {"cell": {"a": 5.918}, "sites": [["Ni", "8c", 0.25, 0.25, 0.25], ["Ti", "4a", 0, 0, 0], ["Ga", "4b", 0.5, 0.5, 0.5]], "relaxed_in": "rVV10", "starting_structure": "a measured one from the Crystallography Open Database", "before_relaxation": {"space_group": "Fm-3m", "cell": {"a": 5.88}, "sites": [["Ni", "8c", 0.25, 0.25, 0.25], ["Ti", "4a", 0, 0, 0], ["Ga", "4b", 0.5, 0.5, 0.5]]}}, "measured": ["Measured at an unlisted temperature: a = 5.880 Å (Dopovidi Akademii Nauk Ukrains'koi RSR, page 1329, 1962; COD 1522461). The relaxed volume is 1.9% larger."], "notes_on_the_results": {"notes": ["Relaxed Ni₂TiGa: space group Fm-3m, 4 atoms in the primitive cell, 12.95 Å³ per atom, 7.53 g/cm³", "Neighbours: Ni has 4 Ga at 2.56 Å, 4 Ti at 2.56 Å and 6 Ni at 2.96 Å. Ti has 8 Ni at 2.56 Å and 6 Ga at 2.96 Å. Ga has 8 Ni at 2.56 Å and 6 Ti at 2.96 Å.", "Formation energy: −0.506 eV per atom, from ferromagnetic fcc Ni (space group Fm-3m), hcp Ti (space group P6_3/mmc) and α-Ga (space group Cmce).", "Magnetism: no moments. No lower state came from starting with parallel or opposed spins.", "Band gap (rVV10): none, so it is a metal. The density of states at the Fermi level, averaged over about 0.1 eV, is 0.91 per eV per atom."]}, "run_times": {"this_calculation": ["VASP, rVV10 single point, 16 runs (light settings): from 22 s (4 atoms, 432 k-points) to 2.8 min (8 atoms, 256 k-points, spin-polarised) on 16 vCPUs, summing to 19 min.", "The learned potential PET-OMat, finite-difference Hessian to precondition DFT's relaxation, 2 runs (4 atoms): 6 to 7 s each on 4 vCPUs (Intel Xeon).", "VASP, rVV10 relaxation, 2 runs (4 atoms, 3 steps): 85 s (7×7×7 k-mesh) and 3.1 min (13×13×13 k-mesh) on 16 vCPUs.", "VASP, rVV10 single point with band energies (4 atoms, 1,024 k-points, bands at 83 k-points): 49 s on 16 vCPUs (Intel Xeon).", "Together these used 6.5 vCPU-hours."]}}